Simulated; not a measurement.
{"material": "amorphous Si₀.₉Hf₀.₁O₂ on InGaP₂", "family": "amorphous insulators on silicon, germanium and other cubic channels", "design": {"channel": "InGaP2", "host": "Si", "guest": "Hf", "share": 0.1, "nitrogen": 0}, "what": "one periodic stack of amorphous Si₀.₉Hf₀.₁O₂ and InGaP₂(001), with two interfaces", "formula": "Ga24Hf5In24O108P40Si43", "method": "A stack is periodic, with two abrupt interfaces on InGaP₂(001), and has no native oxide, interlayer, hydrogen or fixed charge. Both of the channel's faces end in Ga and In. The insulator has just enough extra anions to take the electrons of the faces' cut bonds. The channel is an unstrained, ordered cell of eight atoms, and not a random alloy. The insulator was melted and quenched between the faces by the learned potential PET-MAD, with every mass set to 25 u, under restraints that keep the channel whole, its back bonds free of anions, the anions apart and the film unpolarised. Then r²SCAN relaxed it for up to about eight steps at one k-point, with the channel's inner planes held, and lined up the two sides by the potentials at their atoms. The insulator's edges are medians over 6 cells of the glass alone, which PET-MAD quenched and r²SCAN relaxed. They are from PBE0 with 1/ε∞ of exact exchange, in one snapshot of PET-MAD's zero-point and 300 K vibrations. The channel's edges are HSE06's at r²SCAN's lattice, with the valence edge raised as spin–orbit coupling raises r²SCAN's. The code is our DFT code, but for the channel's lattice and spin–orbit shift and the glass's ε∞, which are VASP's.", "check_against_measurements": {"summary": "This method failed its check, against internal photoemission from one group on 12 channels and photoemission from seven groups on silicon. Between channels, a change in the insulator's conduction edge over the channel's valence edge was 0.68 eV off (root mean square), where 0.5 was allowed and predicting no change gives 0.70. A change of insulator was 0.69 eV off for electrons, against 0.64, and 0.87 for holes, against 0.92. Without silica, both were about twice as far off as predicting no change. Against internal photoemission, the conduction edges of insulators other than silica lay 0.5 eV too low on silicon, on average, and 0.5 eV too high on germanium. Barriers for holes were 0.7 eV too high on average, and Al₂O₃'s and HfO₂'s on silicon 0.9 to 2.3 eV too high. Nine of the alloy channels weren't compared, SiGe among them. The channel's gap, which the barrier for electrons subtracts, is unchecked, as are the density, the permittivity and the bonds.", "properties": {}}, "caveats": ["The potential feels no long-range field, and it sets where the ions near the interface end up, and so the interface's dipole. Melting eight pairs again in r²SCAN moved their mean barriers by up to 0.7 eV, and the standard errors leave that out.", "A stack has a gap if r²SCAN gives it over 0.3 eV at its one k-point. The others are averaged in, and the mean is unsound if they are the majority.", "By our own rule, a cell is partly crystallised if its cations' strongest Bragg peak is over half a perfect crystal's. Glassy ones have 0.15 to 0.4 of it, and some lie between.", "The hybrid's gaps of these glasses can miss those of real films by about 2 eV either way. Silica's is 9.9 eV against a measured 8.9 (Afanas'ev and Stesmans, 2000)."], "this_stack": {"electron_barrier_ev": 4.029, "hole_barrier_ev": 3.362, "r2scan_gap_at_one_k_point_ev": 1.679}, "mean_of_all_stacks": {"electron_barrier_ev": 3.768, "hole_barrier_ev": 3.623, "percent_with_a_gap": 100.0}, "partly_crystallised": false, "strongest_bragg_peak_of_the_cations": 0.179, "mean_atom_of_the_channel_faces": {"bonds_to_insulator_anions": 2.25, "bonds_to_insulator_cations": 0.125, "bonds_along_the_face": 0.0, "share_with_under_four_bonds": 0.062}, "largest_force_left_ev_angstrom": 0.022, "quench_ps": 13.8, "structure_from_learned_potential": {"lattice_angstrom": [[11.355, 0.0, 0.0], [0.0, 11.355, 0.0], [0.0, 0.0, 33.127]], "sites_fractional": [["Ga", 0.9471, 0.9768, 0.4172], ["In", 0.2828, 0.2709, 0.4337], ["Ga", 0.0461, 0.5567, 0.4327], ["In", 0.2783, 0.7882, 0.4248], ["Ga", 0.5014, 0.002, 0.4199], ["In", 0.7133, 0.2315, 0.4277], ["Ga", 0.4807, 0.5071, 0.4289], ["In", 0.7293, 0.7256, 0.4217], ["P", 0.1219, 0.3849, 0.3947], ["P", 0.3935, 0.1403, 0.3833], ["P", 0.1066, 0.883, 0.3853], ["P", 0.3821, 0.6369, 0.3832], ["P", 0.6066, 0.3824, 0.386], ["P", 0.8762, 0.14, 0.3851], ["P", 0.6106, 0.867, 0.3806], ["P", 0.8985, 0.6295, 0.3847], ["Ga", 0.0059, 0.2619, 0.345], ["In", 0.2526, 0.0097, 0.3434], ["Ga", 0.0011, 0.7519, 0.3408], ["In", 0.2471, 0.4997, 0.3441], ["Ga", 0.5051, 0.2579, 0.3406], ["In", 0.7492, 0.0003, 0.3412], ["Ga", 0.4976, 0.7477, 0.3391], ["In", 0.7552, 0.4991, 0.3442], ["P", 0.1144, 0.125, 0.2999], ["P", 0.3856, 0.375, 0.2999], ["P", 0.1144, 0.625, 0.2999], ["P", 0.3856, 0.875, 0.2999], ["P", 0.6144, 0.125, 0.2999], ["P", 0.8856, 0.375, 0.2999], ["P", 0.6144, 0.625, 0.2999], ["P", 0.8856, 0.875, 0.2999], ["Ga", 0.0, 0.0, 0.2571], ["In", 0.25, 0.25, 0.2571], ["Ga", 0.0, 0.5, 0.2571], ["In", 0.25, 0.75, 0.2571], ["Ga", 0.5, 0.0, 0.2571], ["In", 0.75, 0.25, 0.2571], ["Ga", 0.5, 0.5, 0.2571], ["In", 0.75, 0.75, 0.2571], ["P", 0.1144, 0.375, 0.2142], ["P", 0.3856, 0.125, 0.2142], ["P", 0.1144, 0.875, 0.2142], ["P", 0.3856, 0.625, 0.2142], ["P", 0.6144, 0.375, 0.2142], ["P", 0.8856, 0.125, 0.2142], ["P", 0.6144, 0.875, 0.2142], ["P", 0.8856, 0.625, 0.2142], ["Ga", 0.0, 0.25, 0.1714], ["In", 0.25, 0.0, 0.1714], ["Ga", 0.0, 0.75, 0.1714], ["In", 0.25, 0.5, 0.1714], ["Ga", 0.5, 0.25, 0.1714], ["In", 0.75, 0.0, 0.1714], ["Ga", 0.5, 0.75, 0.1714], ["In", 0.75, 0.5, 0.1714], ["P", 0.1144, 0.125, 0.1285], ["P", 0.3856, 0.375, 0.1285], ["P", 0.1144, 0.625, 0.1285], ["P", 0.3856, 0.875, 0.1285], ["P", 0.6144, 0.125, 0.1285], ["P", 0.8856, 0.375, 0.1285], ["P", 0.6144, 0.625, 0.1285], ["P", 0.8856, 0.875, 0.1285], ["Ga", 0.9974, 0.9994, 0.0866], ["In", 0.2483, 0.253, 0.0865], ["Ga", 0.0023, 0.5019, 0.085], ["In", 0.2589, 0.7389, 0.0857], ["Ga", 0.5032, 0.9988, 0.0876], ["In", 0.7495, 0.2492, 0.0845], ["Ga", 0.505, 0.4952, 0.0844], ["In", 0.7561, 0.7472, 0.0823], ["P", 0.1309, 0.3906, 0.0451], ["P", 0.3891, 0.1251, 0.0459], ["P", 0.1208, 0.8766, 0.0495], ["P", 0.3925, 0.6123, 0.041], ["P", 0.6231, 0.3746, 0.0362], ["P", 0.8761, 0.1162, 0.0394], ["P", 0.6119, 0.8797, 0.0429], ["P", 0.8977, 0.6265, 0.0375], ["Ga", 0.9991, 0.2627, 0.0142], ["In", 0.2679, 0.984, 0.0078], ["Ga", 0.037, 0.7581, 0.9995], ["In", 0.2718, 0.5091, 0.9838], ["Ga", 0.4929, 0.2443, 0.0], ["In", 0.7138, 0.0159, 0.9926], ["Ga", 0.4888, 0.7567, 0.9999], ["In", 0.7787, 0.4876, 0.9923], ["O", 0.7988, 0.2222, 0.8914], ["O", 0.9773, 0.5493, 0.4809], ["O", 0.0341, 0.4032, 0.753], ["Hf", 0.7091, 0.138, 0.8506], ["O", 0.76, 0.9241, 0.9373], ["O", 0.4717, 0.6999, 0.6858], ["O", 0.3879, 0.4031, 0.4539], ["Si", 0.3602, 0.3035, 0.9216], ["Si", 0.6736, 0.4059, 0.707], ["O", 0.1595, 0.6801, 0.4568], ["O", 0.4792, 0.2894, 0.7576], ["Si", 0.5603, 0.7112, 0.4955], ["Si", 0.9125, 0.9252, 0.931], ["O", 0.5993, 0.2911, 0.6919], ["Si", 0.4287, 0.9831, 0.7984], ["O", 0.7731, 0.3904, 0.7396], ["O", 0.7577, 0.2137, 0.534], ["O", 0.0188, 0.1594, 0.8677], ["O", 0.3319, 0.9446, 0.6706], ["O", 0.6157, 0.8415, 0.4787], ["O", 0.7075, 0.5868, 0.6013], ["O", 0.4473, 0.5378, 0.8348], ["Si", 0.801, 0.3401, 0.5159], ["Si", 0.4639, 0.2509, 0.8049], ["O", 0.4069, 0.14, 0.7012], ["O", 0.9046, 0.4173, 0.5988], ["O", 0.3083, 0.7088, 0.8155], ["Si", 0.9068, 0.6593, 0.5006], ["Si", 0.2803, 0.0075, 0.4833], ["Hf", 0.3413, 0.6784, 0.5645], ["O", 0.9794, 0.0553, 0.6241], ["O", 0.476, 0.2303, 0.9076], ["O", 0.367, 0.6333, 0.9494], ["O", 0.5721, 0.9568, 0.7939], ["O", 0.9856, 0.6067, 0.7191], ["Si", 0.0408, 0.1035, 0.5833], ["O", 0.6319, 0.0603, 0.4518], ["O", 0.375, 0.9199, 0.8379], ["O", 0.802, 0.0179, 0.6735], ["O", 0.3817, 0.9512, 0.7526], ["O", 0.7663, 0.0673, 0.5955], ["O", 0.0802, 0.2446, 0.9645], ["O", 0.9872, 0.3598, 0.9005], ["O", 0.9255, 0.3796, 0.9799], ["O", 0.2173, 0.5147, 0.8436], ["Si", 0.2871, 0.7506, 0.9485], ["O", 0.9403, 0.3512, 0.526], ["O", 0.1888, 0.7084, 0.5385], ["Si", 0.5206, 0.2045, 0.7208], ["O", 0.6294, 0.6579, 0.5338], ["Si", 0.006, 0.5558, 0.6748], ["O", 0.6046, 0.0974, 0.7344], ["O", 0.1325, 0.4303, 0.5616], ["O", 0.9498, 0.0577, 0.94], ["Si", 0.6845, 0.8014, 0.9249], ["Si", 0.1844, 0.6357, 0.8192], ["O", 0.7512, 0.4554, 0.6617], ["Si", 0.8063, 0.0878, 0.5493], ["Si", 0.4004, 0.9283, 0.6266], ["O", 0.611, 0.0513, 0.8886], ["Si", 0.8447, 0.0933, 0.6358], ["O", 0.3651, 0.3317, 0.8263], ["O", 0.1809, 0.0015, 0.8736], ["O", 0.3968, 0.0113, 0.9114], ["O", 0.644, 0.8142, 0.8781], ["Si", 0.0828, 0.0413, 0.7538], ["O", 0.4287, 0.6114, 0.7584], ["O", 0.3574, 0.8402, 0.9811], ["O", 0.7793, 0.6956, 0.9271], ["O", 0.1902, 0.892, 0.4865], ["O", 0.0871, 0.9474, 0.7909], ["O", 0.3759, 0.9399, 0.4508], ["Si", 0.0258, 0.5416, 0.7606], ["O", 0.7488, 0.4702, 0.9323], ["O", 0.9272, 0.5653, 0.795], ["O", 0.8356, 0.2358, 0.6441], ["Si", 0.7754, 0.5725, 0.9011], ["O", 0.9437, 0.834, 0.9655], ["O", 0.7479, 0.9905, 0.5197], ["Si", 0.9253, 0.6472, 0.8351], ["O", 0.9493, 0.0743, 0.546], ["O", 0.9881, 0.9927, 0.7205], ["Si", 0.2733, 0.5277, 0.6498], ["Si", 0.3302, 0.0217, 0.7125], ["O", 0.6921, 0.7127, 0.6659], ["O", 0.3819, 0.334, 0.9702], ["O", 0.2003, 0.0595, 0.7264], ["Si", 0.8534, 0.0355, 0.7199], ["Si", 0.3446, 0.4526, 0.8512], ["Si", 0.6715, 0.7149, 0.8438], ["O", 0.784, 0.3395, 0.468], ["O", 0.5632, 0.7183, 0.8114], ["O", 0.1717, 0.0586, 0.5746], ["Hf", 0.9117, 0.289, 0.7673], ["O", 0.9462, 0.8922, 0.8849], ["O", 0.8383, 0.0477, 0.8261], ["O", 0.82, 0.9202, 0.4461], ["Si", 0.574, 0.7937, 0.6766], ["O", 0.1502, 0.5994, 0.7733], ["Si", 0.7315, 0.5771, 0.5537], ["Si", 0.0082, 0.3668, 0.5684], ["Si", 0.3074, 0.9365, 0.8815], ["Si", 0.4377, 0.6493, 0.8052], ["O", 0.8808, 0.3049, 0.8265], ["Si", 0.7623, 0.6066, 0.6451], ["O", 0.1853, 0.995, 0.9558], ["O", 0.6737, 0.5874, 0.8665], ["O", 0.037, 0.1614, 0.775], ["O", 0.582, 0.7822, 0.9562], ["O", 0.5937, 0.8672, 0.7173], ["O", 0.1634, 0.7097, 0.9692], ["Si", 0.0346, 0.3741, 0.946], ["O", 0.2712, 0.4033, 0.6247], ["O", 0.8425, 0.1722, 0.7296], ["O", 0.2184, 0.1174, 0.4614], ["O", 0.3917, 0.0597, 0.6035], ["O", 0.4273, 0.7246, 0.5098], ["O", 0.5717, 0.6293, 0.4534], ["O", 0.361, 0.428, 0.8987], ["O", 0.133, 0.4714, 0.9476], ["Si", 0.4563, 0.5813, 0.7123], ["O", 0.7911, 0.6885, 0.476], ["O", 0.534, 0.8818, 0.6403], ["O", 0.5612, 0.1121, 0.9661], ["O", 0.3572, 0.8383, 0.5922], ["O", 0.2847, 0.8103, 0.9038], ["Hf", 0.0011, 0.999, 0.8402], ["O", 0.3438, 0.0501, 0.5244], ["O", 0.8633, 0.6273, 0.5458], ["O", 0.3018, 0.2545, 0.5641], ["O", 0.3477, 0.4957, 0.5543], ["O", 0.3501, 0.509, 0.6909], ["Si", 0.3058, 0.1104, 0.5684], ["Si", 0.921, 0.2667, 0.8716], ["O", 0.5833, 0.5141, 0.7105], ["Si", 0.7068, 0.9527, 0.4757], ["O", 0.9928, 0.7758, 0.5015], ["O", 0.9749, 0.414, 0.6725], ["O", 0.7228, 0.4445, 0.536], ["O", 0.8991, 0.5717, 0.8757], ["O", 0.9035, 0.6224, 0.6474], ["Si", 0.1338, 0.7618, 0.4988], ["Hf", 0.1186, 0.1121, 0.9222], ["O", 0.0632, 0.6976, 0.8376], ["O", 0.5952, 0.243, 0.8231], ["O", 0.7754, 0.954, 0.7499], ["O", 0.8086, 0.7336, 0.8276], ["Si", 0.2699, 0.395, 0.5754], ["O", 0.3273, 0.6261, 0.6214], ["O", 0.4054, 0.1211, 0.805], ["Si", 0.8705, 0.3712, 0.6437], ["Si", 0.6343, 0.9653, 0.7494], ["Si", 0.5099, 0.0954, 0.9181], ["O", 0.0439, 0.2435, 0.5887], ["O", 0.246, 0.23, 0.9114], ["O", 0.1381, 0.5702, 0.6595]]}, "structure_after_r2scan": {"lattice_angstrom": [[11.355, 0.0, 0.0], [0.0, 11.355, 0.0], [0.0, 0.0, 33.127]], "sites_fractional": [["Ga", 0.9424, 0.9675, 0.4192], ["In", 0.2772, 0.26, 0.4358], ["Ga", 0.042, 0.5452, 0.4333], ["In", 0.2733, 0.7765, 0.4261], ["Ga", 0.4964, 0.9916, 0.4212], ["In", 0.7077, 0.2171, 0.4291], ["Ga", 0.4786, 0.4945, 0.4298], ["In", 0.7265, 0.7163, 0.4239], ["P", 0.1187, 0.3764, 0.395], ["P", 0.392, 0.1341, 0.3846], ["P", 0.1048, 0.8762, 0.3867], ["P", 0.382, 0.6296, 0.3841], ["P", 0.6073, 0.3737, 0.3872], ["P", 0.8741, 0.1321, 0.3865], ["P", 0.6076, 0.8591, 0.3819], ["P", 0.8975, 0.6266, 0.3853], ["Ga", 0.0032, 0.2573, 0.3451], ["In", 0.249, 0.0051, 0.3442], ["Ga", 0.9993, 0.7497, 0.341], ["In", 0.244, 0.4954, 0.3447], ["Ga", 0.5024, 0.254, 0.3411], ["In", 0.7452, 0.9953, 0.342], ["Ga", 0.4939, 0.7438, 0.3393], ["In", 0.7531, 0.4964, 0.3448], ["P", 0.1144, 0.125, 0.2999], ["P", 0.3856, 0.375, 0.2999], ["P", 0.1144, 0.625, 0.2999], ["P", 0.3856, 0.875, 0.2999], ["P", 0.6144, 0.125, 0.2999], ["P", 0.8856, 0.375, 0.2999], ["P", 0.6144, 0.625, 0.2999], ["P", 0.8856, 0.875, 0.2999], ["Ga", 0.0, 0.0, 0.2571], ["In", 0.25, 0.25, 0.2571], ["Ga", 0.0, 0.5, 0.2571], ["In", 0.25, 0.75, 0.2571], ["Ga", 0.5, 0.0, 0.2571], ["In", 0.75, 0.25, 0.2571], ["Ga", 0.5, 0.5, 0.2571], ["In", 0.75, 0.75, 0.2571], ["P", 0.1144, 0.375, 0.2142], ["P", 0.3856, 0.125, 0.2142], ["P", 0.1144, 0.875, 0.2142], ["P", 0.3856, 0.625, 0.2142], ["P", 0.6144, 0.375, 0.2142], ["P", 0.8856, 0.125, 0.2142], ["P", 0.6144, 0.875, 0.2142], ["P", 0.8856, 0.625, 0.2142], ["Ga", 0.0, 0.25, 0.1714], ["In", 0.25, 0.0, 0.1714], ["Ga", 0.0, 0.75, 0.1714], ["In", 0.25, 0.5, 0.1714], ["Ga", 0.5, 0.25, 0.1714], ["In", 0.75, 0.0, 0.1714], ["Ga", 0.5, 0.75, 0.1714], ["In", 0.75, 0.5, 0.1714], ["P", 0.1144, 0.125, 0.1285], ["P", 0.3856, 0.375, 0.1285], ["P", 0.1144, 0.625, 0.1285], ["P", 0.3856, 0.875, 0.1285], ["P", 0.6144, 0.125, 0.1285], ["P", 0.8856, 0.375, 0.1285], ["P", 0.6144, 0.625, 0.1285], ["P", 0.8856, 0.875, 0.1285], ["Ga", 0.9946, 0.0015, 0.0864], ["In", 0.2482, 0.2536, 0.0869], ["Ga", 0.002, 0.5013, 0.0851], ["In", 0.2589, 0.7396, 0.0856], ["Ga", 0.5058, 0.9955, 0.0869], ["In", 0.7499, 0.2485, 0.0841], ["Ga", 0.5055, 0.4938, 0.0845], ["In", 0.7545, 0.7487, 0.0824], ["P", 0.1309, 0.3906, 0.0449], ["P", 0.3899, 0.1259, 0.0472], ["P", 0.1171, 0.8763, 0.0502], ["P", 0.3913, 0.6099, 0.0418], ["P", 0.6217, 0.3741, 0.0365], ["P", 0.8743, 0.1152, 0.0386], ["P", 0.6082, 0.8721, 0.0415], ["P", 0.896, 0.6259, 0.0383], ["Ga", 0.9969, 0.2638, 0.0138], ["In", 0.2639, 0.9885, 0.0097], ["Ga", 0.0336, 0.7551, 0.0008], ["In", 0.2671, 0.5098, 0.9849], ["Ga", 0.4914, 0.2431, 0.0005], ["In", 0.7096, 0.0105, 0.9921], ["Ga", 0.4811, 0.7472, 0.9942], ["In", 0.7759, 0.4875, 0.9927], ["O", 0.7932, 0.2128, 0.8945], ["O", 0.9736, 0.5312, 0.4815], ["O", 0.0289, 0.3773, 0.7589], ["Hf", 0.7054, 0.1295, 0.8524], ["O", 0.7625, 0.9225, 0.937], ["O", 0.4668, 0.6775, 0.6844], ["O", 0.3836, 0.3929, 0.4549], ["Si", 0.36, 0.3027, 0.9226], ["Si", 0.6639, 0.3833, 0.7074], ["O", 0.1568, 0.6655, 0.458], ["O", 0.473, 0.2715, 0.7576], ["Si", 0.557, 0.6943, 0.4973], ["Si", 0.914, 0.9226, 0.9313], ["O", 0.5882, 0.2707, 0.6913], ["Si", 0.4162, 0.974, 0.7994], ["O", 0.7616, 0.3646, 0.7408], ["O", 0.7539, 0.1954, 0.542], ["O", 0.0127, 0.1559, 0.8694], ["O", 0.3263, 0.9231, 0.6723], ["O", 0.6112, 0.8257, 0.4807], ["O", 0.7045, 0.5721, 0.6034], ["O", 0.449, 0.5332, 0.8353], ["Si", 0.7936, 0.3185, 0.5207], ["Si", 0.4567, 0.2381, 0.8052], ["O", 0.3899, 0.1255, 0.7023], ["O", 0.9017, 0.3959, 0.6026], ["O", 0.307, 0.7002, 0.8142], ["Si", 0.9038, 0.6406, 0.5019], ["Si", 0.2754, 0.9926, 0.4848], ["Hf", 0.335, 0.6554, 0.5665], ["O", 0.9718, 0.0341, 0.6282], ["O", 0.4746, 0.2266, 0.9092], ["O", 0.3743, 0.6431, 0.9535], ["O", 0.5587, 0.9481, 0.7951], ["O", 0.9722, 0.5765, 0.7242], ["Si", 0.034, 0.0806, 0.5871], ["O", 0.6251, 0.0473, 0.4544], ["O", 0.3678, 0.9104, 0.8398], ["O", 0.7921, 0.9916, 0.6761], ["O", 0.3677, 0.9395, 0.7543], ["O", 0.7583, 0.0356, 0.5984], ["O", 0.0751, 0.2455, 0.9641], ["O", 0.9774, 0.3587, 0.9004], ["O", 0.9274, 0.3863, 0.9809], ["O", 0.2194, 0.5095, 0.8456], ["Si", 0.2818, 0.7536, 0.951], ["O", 0.9341, 0.3321, 0.5293], ["O", 0.1857, 0.6914, 0.5398], ["Si", 0.508, 0.1858, 0.7201], ["O", 0.627, 0.6402, 0.5356], ["Si", 0.9943, 0.5258, 0.6798], ["O", 0.5906, 0.0758, 0.7321], ["O", 0.128, 0.4072, 0.5651], ["O", 0.951, 0.0536, 0.943], ["Si", 0.6778, 0.8077, 0.9234], ["Si", 0.1838, 0.6263, 0.8194], ["O", 0.741, 0.4331, 0.6631], ["Si", 0.7997, 0.0652, 0.5529], ["Si", 0.3985, 0.9066, 0.6289], ["O", 0.6078, 0.0441, 0.8913], ["Si", 0.835, 0.0677, 0.6383], ["O", 0.3652, 0.3258, 0.8273], ["O", 0.177, 0.0014, 0.8745], ["O", 0.3905, 0.0091, 0.9126], ["O", 0.6512, 0.8132, 0.8754], ["Si", 0.0737, 0.0142, 0.7554], ["O", 0.4269, 0.5995, 0.7583], ["O", 0.348, 0.8418, 0.9844], ["O", 0.7552, 0.6908, 0.9323], ["O", 0.1859, 0.8765, 0.4879], ["O", 0.0889, 0.9243, 0.7931], ["O", 0.3722, 0.9279, 0.4525], ["Si", 0.0211, 0.5168, 0.7654], ["O", 0.7444, 0.466, 0.933], ["O", 0.9291, 0.5414, 0.8019], ["O", 0.822, 0.211, 0.6457], ["Si", 0.7677, 0.5733, 0.9034], ["O", 0.9439, 0.8255, 0.9644], ["O", 0.7414, 0.9745, 0.5213], ["Si", 0.9263, 0.6396, 0.8374], ["O", 0.9428, 0.0507, 0.55], ["O", 0.9753, 0.961, 0.7246], ["Si", 0.2615, 0.5037, 0.6524], ["Si", 0.3172, 0.0045, 0.713], ["O", 0.6888, 0.6925, 0.6695], ["O", 0.3804, 0.3334, 0.9714], ["O", 0.185, 0.0396, 0.7259], ["Si", 0.8431, 0.0102, 0.7221], ["Si", 0.347, 0.4476, 0.8518], ["Si", 0.6734, 0.7097, 0.842], ["O", 0.7721, 0.3138, 0.4734], ["O", 0.5628, 0.7115, 0.8105], ["O", 0.1658, 0.0357, 0.5794], ["Hf", 0.9005, 0.2665, 0.7687], ["O", 0.9485, 0.8932, 0.8852], ["O", 0.8314, 0.0369, 0.8281], ["O", 0.8147, 0.9087, 0.4478], ["Si", 0.5697, 0.7734, 0.6788], ["O", 0.1457, 0.5792, 0.7751], ["Si", 0.7283, 0.5593, 0.5556], ["Si", 0.0032, 0.3443, 0.5714], ["Si", 0.3013, 0.9339, 0.8828], ["Si", 0.4374, 0.6416, 0.8044], ["O", 0.8655, 0.2882, 0.8277], ["Si", 0.7562, 0.5859, 0.6477], ["O", 0.1827, 0.9978, 0.9575], ["O", 0.672, 0.5858, 0.867], ["O", 0.0228, 0.1294, 0.78], ["O", 0.5673, 0.8127, 0.9527], ["O", 0.5816, 0.8407, 0.7213], ["O", 0.1641, 0.7002, 0.9728], ["Si", 0.0314, 0.3751, 0.9451], ["O", 0.266, 0.3788, 0.628], ["O", 0.8396, 0.1482, 0.7303], ["O", 0.2157, 0.1052, 0.4638], ["O", 0.3871, 0.0365, 0.6057], ["O", 0.4242, 0.7047, 0.5125], ["O", 0.5688, 0.6149, 0.4551], ["O", 0.3654, 0.427, 0.8995], ["O", 0.1337, 0.4692, 0.9463], ["Si", 0.4503, 0.5624, 0.7124], ["O", 0.7879, 0.6729, 0.4779], ["O", 0.5328, 0.867, 0.6439], ["O", 0.5551, 0.1084, 0.9677], ["O", 0.3607, 0.8119, 0.5954], ["O", 0.2752, 0.8097, 0.9062], ["Hf", 0.9997, 0.9975, 0.839], ["O", 0.3353, 0.0295, 0.5272], ["O", 0.8609, 0.6061, 0.5471], ["O", 0.296, 0.2317, 0.5676], ["O", 0.3446, 0.4726, 0.558], ["O", 0.3427, 0.4894, 0.6929], ["Si", 0.299, 0.0878, 0.5712], ["Si", 0.9123, 0.2598, 0.8732], ["O", 0.5754, 0.4921, 0.7122], ["Si", 0.7002, 0.9386, 0.4773], ["O", 0.9898, 0.7567, 0.5036], ["O", 0.959, 0.3846, 0.6778], ["O", 0.717, 0.4243, 0.5407], ["O", 0.8963, 0.5827, 0.8813], ["O", 0.8968, 0.5965, 0.652], ["Si", 0.1305, 0.7453, 0.5001], ["Hf", 0.1163, 0.112, 0.9225], ["O", 0.0641, 0.689, 0.8383], ["O", 0.5868, 0.2267, 0.8239], ["O", 0.7611, 0.9368, 0.7531], ["O", 0.8108, 0.7235, 0.8258], ["Si", 0.2653, 0.3718, 0.5786], ["O", 0.3031, 0.6058, 0.6231], ["O", 0.3907, 0.1116, 0.8066], ["Si", 0.8602, 0.3457, 0.6461], ["Si", 0.6202, 0.9473, 0.7505], ["Si", 0.5051, 0.0909, 0.9196], ["O", 0.037, 0.2208, 0.592], ["O", 0.2443, 0.2309, 0.913], ["O", 0.1269, 0.5361, 0.6656]]}, "definitions": "The barrier for holes is the channel's valence edge less the insulator's, and that for electrons is the insulator's conduction edge less the channel's. By our own rule, the glass's valence edge passes over one filled level for every 20 anions, which in oxides usually puts it 0.2 to 0.7 eV under the highest, and with nitrogen can put it further. Its conduction edge passes over up to as many empty levels that are spread over fewer than ten atoms.", "run_times": ["r²SCAN and HSE06 on the channel's crystal in our DFT code (8 atoms): 85 s on 16 vCPUs (Intel Xeon).", "melt, quench and vibrations of the glass with PET-MAD, 6 runs (114 atoms): 2,569 to 2,647 s each on 4 vCPUs (AMD EPYC).", "r²SCAN relaxation of the glass in our DFT code, 6 runs (114 atoms): 123 to 323 s each on 16 vCPUs (AMD EPYC, Intel Xeon).", "levels of the glass in our DFT code, once with HSE06 and twice with dielectric-dependent PBE0, 6 runs (114 atoms): 223 to 369 s each on 16 vCPUs (AMD EPYC, Intel Xeon).", "melt and quench of the insulator on the channel with PET-MAD, 10 runs (244 atoms): 662 to 1,452 s each on 16 vCPUs (AMD EPYC, Intel Xeon).", "r²SCAN relaxation of the stack in our DFT code, 10 runs (244 atoms): 157 to 298 s each on 16 vCPUs (AMD EPYC)."]}